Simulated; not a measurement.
{"formula": "Ca2NpIr3", "space_group": "R-3m", "property": "Bader charges", "method": {"name": "r²SCAN, with Bader's analysis of the density", "program": "our DFT code", "known_error": "In our tests on over 100 crystals, our DFT code's and VASP's mean charges of an element differed by 0.01 e in the median, and by about 0.3 e at most, in perchlorates, where our DFT code's match a calculation with all the electrons."}, "notes": ["A Bader charge is not an oxidation state: in a salt it's usually smaller, and in an alloy it also counts how the atoms share the space.", "Our own script averages the atoms' charges, and gives any maximum of the density on a bond between two like atoms of a non-metal or metalloid to those atoms.", "Electrons between the atoms, as in an electride, count as an atom's unless the density has a maximum there.", "The values leave out spin–orbit coupling.", "The remaining notes are on the crystal's structure and ground state.", "A partly filled 5f shell has several states in r²SCAN, and a calculation can end in one that is up to 0.1 eV per atom above the lowest, with another gap and another ranking of the magnetic orders. In our tests, r²SCAN's volumes for metals with moments on uranium, plutonium or americium ran from 6% too small to 15% too large.", "The ground state's moments on neptunium are the spins alone, without the orbital moments that spin–orbit coupling brings. The real moments on neptunium, and their order, may be quite different, and in many such metals they vanish.", "DFT can miss strong correlation in the 5f bands of neptunium, so the real states at the Fermi level may be quite different.", "r²SCAN can give a metal moments that are too large, or that the real one lacks, and can choose the wrong order."], "structure": {"cell": {"a": 5.761, "c": 12.374}, "sites": [["Ca", "6c", 0, 0, 0.3782], ["Np", "3a", 0, 0, 0], ["Ir", "9d", 0.5, 0, 0.5]], "relaxed_in": "r²SCAN", "starting_structure": "a guess, made by putting other elements into another crystal's structure, and relaxing or resizing it with learned potentials"}, "values": {"mean_charges_e": {"Ca": 1.34, "Np": 0.91, "Ir": -1.2}, "mean_basin_volumes_Å3": {"Ca": 12.8, "Np": 19.6, "Ir": 24.4}}, "ground_state": {"method": "r²SCAN", "program": "our DFT code", "energy_above_hull_meV_per_atom": 0, "magnetic_order": "ferromagnetic"}, "run_times": {"this_property": ["Our DFT code, r²SCAN single point with Bader charges (6 atoms, 784 k-points, spin-polarised): 41 s on 4 vCPUs (Intel Xeon)."]}}